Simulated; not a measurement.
{"formula": "Na4PbGe2Te6", "space_group": "C2", "property": "spin–orbit splittings at the band edges", "method": {"name": "r²SCAN with spin–orbit coupling", "program": "dft", "known_error": "In our tests on 11 semiconductors with no atom heavier than tellurium, r²SCAN's split-off energies were typically 5% under the measured ones (in Carrier and Wei, arXiv:cond-mat/0403409), while its gaps are usually too narrow, and its spin splittings have had only one test against measurement (Sakano et al., arXiv:1205.3005)."}, "notes": ["The bands, and so the gap, were made self-consistent with spin–orbit coupling, with no atom moved.", "Coordinates of k are in the reciprocal axes of the conventional cell.", "The remaining notes are on the crystal's structure and ground state.", "Without spin–orbit coupling, the gap in r²SCAN+rVV10 of a compound of Pb, Bi or Po can be far wider than the real one, as it is in PbTe and Bi₂Te₃.", "With spin–orbit coupling a gap in r²SCAN+rVV10 is usually too narrow, so it needn't be nearer the real one than the gap without."], "structure": {"cell": {"a": 7.626, "b": 13.206, "c": 8.425, "beta": 107.54}, "sites": [["Na", "2a", 0, 0, 0], ["Na", "2a", 0, 0.3264, 0], ["Na", "2a", 0, 0.6642, 0], ["Na", "2b", 0, 0.4964, 0.5], ["Pb", "2b", 0, 0.1637, 0.5], ["Ge", "4c", 0.05, 0.8304, 0.6522], ["Te", "4c", 0.2413, 0.8315, 0.2527], ["Te", "4c", 0.2458, 0.9911, 0.7494], ["Te", "4c", 0.2409, 0.6676, 0.7461]], "relaxed_in": "r²SCAN+rVV10", "starting_structure": "a guess, made by putting other elements into another crystal's structure, and relaxing or resizing it with learned potentials"}, "values": {"r²SCAN_gap_without_the_coupling_eV": 1.2, "r²SCAN_gap_with_the_coupling_eV": 1.04, "valence_top_at": "near k = (0.21, 0, 0.31)", "conduction_bottom_at": "near k = (0.63, 0, 0)", "valence_spin_splitting_meV": 100, "conduction_spin_splitting_meV": 78}, "ground_state": {"method": "r²SCAN+rVV10", "program": "dft", "energy_above_hull_meV_per_atom": 0, "magnetic_order": "none"}, "notes_on_the_results": {"notes": ["Without the coupling, neither edge is a threefold level that lies clear of the other bands, so no split-off energy is given.", "Spins at the valence edge: the band's two branches lie 102 meV apart. The edge lies 0.195 Å⁻¹ from the zone-boundary point k = (0, 0, 0.5), where time reversal makes them meet, and 77 meV higher than the band there. The mean of the two branches is higher at the edge too, and without the coupling the edge already lies 0.20 Å⁻¹ from that point. So it has been moved by something besides the splitting, and no linear coefficient describes it. Close to that point the band's branches part by 2αk, with α of 0.40 eV Å roughly along [3 0 −1], 0.34 along [0 1 0], and 0.14 at right angles to both, which doesn't count as the edge's.", "Spins at the conduction edge: the band's two branches lie 78 meV apart, with their spins roughly along [1 0 2]. The edge is a valley away from the k-points at which time reversal makes them meet, so it has no linear coefficient. Of such points the band comes nearest to the edge at the zone-boundary point k = (0, 0, 0.5), 218 meV higher, near which its branches part by 2αk, with α of 0.34 eV Å roughly along [1 0 3] and next to nothing across it."]}, "run_times": {"this_property": ["r²SCAN single point, 2 runs (13 atoms): 16 s (3×3×3 k-mesh) and 61 s (100 k-points) on 4 vCPUs (AMD EPYC).", "r²SCAN single point with band energies, 2 runs (13 atoms, 3×3×3 k-mesh): 17 s (bands at 42 k-points) and 28 s (bands at 74 k-points) on 16 vCPUs (Intel Xeon).", "r²SCAN single point with band energies, 3 runs (13 atoms, 3×3×3 k-mesh): from 26 s (bands at 11 k-points) to 52 s (bands at 26 k-points) on 4 vCPUs (AMD EPYC), summing to 1.8 min.", "r²SCAN+SOC single point with band energies (13 atoms, 3×3×3 k-mesh, with a search for the band edges over many further k-points): 1.8 min on 16 vCPUs (Intel Xeon).", "Together these used 53 vCPU-minutes."]}}